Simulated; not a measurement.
{"series": "added I, on bare Pt(111)", "what_changes": "the coverage", "about": "These values are gathered from the members' own records, and the series may have further members that aren't given here. A pair of members is compared in the methods that have both. The methods disagree on it if two put it in opposite orders, each by more than any stated margin, and it's otherwise too close to tell if one is within that margin. Signs are counted likewise. A percentage is null where the mean size is within the margin. Agreement between methods doesn't show that they're right.", "quantities": [{"quantity": "the mean energy of 1/2 I₂(g) → I(surface), in eV", "methods_and_checks": ["r²SCAN+rVV10, on the lowest structures that a search on learned potentials and DFT's relaxations found. A mean or a change counts from the starting surface. RPBE and rev-vdW-DF2 are single points on the r²SCAN+rVV10 structures and lattice, and of those only rev-vdW-DF2 has dispersion. The cell keeps the untreated lattice, so a modified layer can be strained. Energies have no zero-point, thermal or spin–orbit terms, and none is a barrier. Against measurements, r²SCAN+rVV10 overbound atoms on metals by a mean 12% of their bonds (28% for halogens), where RPBE erred by 5%, and its shifts of levels were off by 38%. Both missed our marks."], "members": [{"member": "1.2 per nm², or 1/12 for each (1×1) cell of the unreconstructed face", "note": "The added atoms lie on the surface, and break none of its back bonds. Its own record lists a doubt.", "r²SCAN+rVV10": -2.07, "RPBE": -1.17, "rev-vdW-DF2": -1.84}, {"member": "3.7 per nm², or 1/4 for each (1×1) cell of the unreconstructed face", "note": "The added atoms lie on the surface, and break none of its back bonds. Its own record lists a doubt.", "r²SCAN+rVV10": -1.93, "RPBE": -1.04, "rev-vdW-DF2": -1.7}, {"member": "5.0 per nm², or 1/3 for each (1×1) cell of the unreconstructed face", "note": "The added atoms lie on the surface, and break none of its back bonds. Its own record lists a doubt.", "r²SCAN+rVV10": -1.88, "RPBE": -0.94, "rev-vdW-DF2": -1.64}, {"member": "7.5 per nm², or 1/2 for each (1×1) cell of the unreconstructed face", "note": "Back bonds broken in the cell: 9. Added atoms that lie beneath a neighbour: 1. Atoms other than H, N, O, S and halogens that lie over 1.2 Å from the starting places that they best match: 1 Pt (up to 5.4 Å; 1 lifted by over 1.5 Å, and at most 2.8). New bonds among the surface's own atoms: 1 Pt–Pt. Its own record lists a doubt.", "r²SCAN+rVV10": -1.47, "RPBE": -0.68, "rev-vdW-DF2": -1.27}, {"member": "11.2 per nm², or 3/4 for each (1×1) cell of the unreconstructed face", "note": "Back bonds broken in the cell: 9. Added atoms that lie beneath a neighbour: 3. Atoms other than H, N, O, S and halogens that lie over 1.2 Å from the starting places that they best match: 1 Pt (up to 6.0 Å; 1 lifted by over 1.5 Å, and at most 4.2). Of the added I, two lie only 3.33 Å apart, against 2.67 in I₂(g). That is beyond our limit for a bond, and they may be partly bonded or only crowded. Its own record lists a doubt.", "r²SCAN+rVV10": -1.09, "RPBE": -0.4, "rev-vdW-DF2": -0.95}], "agreement": {"margin": 0.03, "all methods": {"on_each_member's_sign": {"agree": 5, "disagree": 0}, "on_each_pair's_order": {"agree": 10, "disagree": 0}}, "RPBE against r²SCAN+rVV10": {"on_each_member's_sign": {"agree": 5, "disagree": 0}, "on_each_pair's_order": {"agree": 10, "disagree": 0}, "mean_difference": 0.842, "mean_absolute_difference_as_percent_of_the_mean_size": 49.9, "mean_absolute_difference_in_changes_between_members_as_percent_of_their_mean_size": 25.2}, "rev-vdW-DF2 against r²SCAN+rVV10": {"on_each_member's_sign": {"agree": 5, "disagree": 0}, "on_each_pair's_order": {"agree": 10, "disagree": 0}, "mean_difference": 0.208, "mean_absolute_difference_as_percent_of_the_mean_size": 12.3, "mean_absolute_difference_in_changes_between_members_as_percent_of_their_mean_size": 9.5}}}, {"quantity": "the change of the work function, in eV", "methods_and_checks": [{"for": ["1.2 per nm², or 1/12 for each (1×1) cell of the unreconstructed face", "3.7 per nm², or 1/4 for each (1×1) cell of the unreconstructed face", "5.0 per nm², or 1/3 for each (1×1) cell of the unreconstructed face"], "about": "r²SCAN+rVV10, on the lowest structures that a search on learned potentials and DFT's relaxations found. A mean or a change counts from the starting surface. RPBE and rev-vdW-DF2 are single points on the r²SCAN+rVV10 structures and lattice, and of those only rev-vdW-DF2 has dispersion. The cell keeps the untreated lattice, so a modified layer can be strained. Energies have no zero-point, thermal or spin–orbit terms, and none is a barrier. Against measurements, r²SCAN+rVV10 overbound atoms on metals by a mean 12% of their bonds (28% for halogens), where RPBE erred by 5%, and its shifts of levels were off by 38%. Both missed our marks."}, {"for": ["7.5 per nm², or 1/2 for each (1×1) cell of the unreconstructed face", "11.2 per nm², or 3/4 for each (1×1) cell of the unreconstructed face"], "about": "r²SCAN+rVV10, on the lowest structures that a search on learned potentials and DFT's relaxations found. A mean or a change counts from the starting surface. RPBE and rev-vdW-DF2 are single points on the r²SCAN+rVV10 structures and lattice, and of those only rev-vdW-DF2 has dispersion. The cell keeps the untreated lattice, so a modified layer can be strained. Energies have no zero-point, thermal or spin–orbit terms, and none is a barrier. Against measurements, r²SCAN+rVV10 overbound atoms on metals by a mean 12% of their bonds (28% for halogens), where RPBE erred by 5%, and its shifts of levels were off by 38%. Both missed our marks. A rebuilt layer's shift of levels depends on the structure that its search ended in, which all the methods share. In 76 such layers a second search moved it by a mean 22% (0.24 eV) in r²SCAN+rVV10, and by up to 2 eV, with a change of sign. It moved 78 plain overlayers' shifts by a mean 4%, and seven of those by 0.05 to 0.5 eV."}], "members": [{"member": "1.2 per nm², or 1/12 for each (1×1) cell of the unreconstructed face", "note": "Its own record lists a doubt.", "r²SCAN+rVV10": -0.64, "RPBE": -0.63, "rev-vdW-DF2": -0.69}, {"member": "3.7 per nm², or 1/4 for each (1×1) cell of the unreconstructed face", "note": "Its own record lists a doubt.", "r²SCAN+rVV10": -1.31, "RPBE": -1.26, "rev-vdW-DF2": -1.4}, {"member": "5.0 per nm², or 1/3 for each (1×1) cell of the unreconstructed face", "note": "Its own record lists a doubt.", "r²SCAN+rVV10": -1.34, "RPBE": -1.3, "rev-vdW-DF2": -1.44}, {"member": "7.5 per nm², or 1/2 for each (1×1) cell of the unreconstructed face", "note": "Its own record lists a doubt.", "r²SCAN+rVV10": -0.68, "RPBE": -0.66, "rev-vdW-DF2": -0.81}, {"member": "11.2 per nm², or 3/4 for each (1×1) cell of the unreconstructed face", "note": "Its own record lists a doubt.", "r²SCAN+rVV10": 0.39, "RPBE": 0.38, "rev-vdW-DF2": 0.16}], "agreement": {"margin": 0.03, "all methods": {"on_each_member's_sign": {"agree": 5, "disagree": 0}, "on_each_pair's_order": {"agree": 8, "disagree": 0, "too_close_to_tell": 2}}, "RPBE against r²SCAN+rVV10": {"on_each_member's_sign": {"agree": 5, "disagree": 0}, "on_each_pair's_order": {"agree": 8, "disagree": 0, "too_close_to_tell": 2}, "mean_difference": 0.022, "mean_absolute_difference_as_percent_of_the_mean_size": 3.0, "mean_absolute_difference_in_changes_between_members_as_percent_of_their_mean_size": 3.6}, "rev-vdW-DF2 against r²SCAN+rVV10": {"on_each_member's_sign": {"agree": 5, "disagree": 0}, "on_each_pair's_order": {"agree": 9, "disagree": 0, "too_close_to_tell": 1}, "mean_difference": -0.12, "mean_absolute_difference_as_percent_of_the_mean_size": 13.8, "mean_absolute_difference_in_changes_between_members_as_percent_of_their_mean_size": 9.7}}}, {"quantity": "the energy to take off Pt(g), in eV", "methods_and_checks": ["r²SCAN+rVV10. Each value is one local removal from the lowest structure that a search found, with ligands from within 5 Å. What stays behind was only relaxed, so a value is an upper bound, and can jump by several eV between members with the atom that was within reach and how well its hole heals. All the methods share those structures, so their agreement doesn't make such a jump a trend in etching. None has been checked against a measurement. RPBE and rev-vdW-DF2 are single points on the r²SCAN+rVV10 structures and lattice, and of those only rev-vdW-DF2 has dispersion. The cell keeps the untreated lattice, so a modified layer can be strained. Energies have no zero-point, thermal or spin–orbit terms, and none is a barrier."], "members": [{"member": "1.2 per nm², or 1/12 for each (1×1) cell of the unreconstructed face", "note": "Bonds cut: 9 Pt–Pt and 1 Pt–I. Its own record lists a doubt.", "r²SCAN+rVV10": 7.13, "RPBE": 5.57, "rev-vdW-DF2": 6.8}, {"member": "3.7 per nm², or 1/4 for each (1×1) cell of the unreconstructed face", "note": "Bonds cut: 9 Pt–Pt and 1 Pt–I. Its own record lists a doubt.", "r²SCAN+rVV10": 6.79, "RPBE": 5.29, "rev-vdW-DF2": 6.55}, {"member": "5.0 per nm², or 1/3 for each (1×1) cell of the unreconstructed face", "note": "Bonds cut: 9 Pt–Pt and 1 Pt–I. Its own record lists a doubt.", "r²SCAN+rVV10": 6.55, "RPBE": 5.01, "rev-vdW-DF2": 6.32}], "agreement": {"margin": 0.03, "all methods": {"on_each_member's_sign": {"agree": 3, "disagree": 0}, "on_each_pair's_order": {"agree": 3, "disagree": 0}}, "RPBE against r²SCAN+rVV10": {"on_each_member's_sign": {"agree": 3, "disagree": 0}, "on_each_pair's_order": {"agree": 3, "disagree": 0}, "mean_difference": -1.53, "mean_absolute_difference_as_percent_of_the_mean_size": 22.5, "mean_absolute_difference_in_changes_between_members_as_percent_of_their_mean_size": 10.3}, "rev-vdW-DF2 against r²SCAN+rVV10": {"on_each_member's_sign": {"agree": 3, "disagree": 0}, "on_each_pair's_order": {"agree": 3, "disagree": 0}, "mean_difference": -0.267, "mean_absolute_difference_as_percent_of_the_mean_size": 3.9, "mean_absolute_difference_in_changes_between_members_as_percent_of_their_mean_size": 17.2}}}, {"quantity": "the energy to take off PtI₂(g), in eV"}, {"quantity": "the energy to take off PtI₄(g), in eV", "methods_and_checks": ["r²SCAN+rVV10. Each value is one local removal from the lowest structure that a search found, with ligands from within 5 Å. What stays behind was only relaxed, so a value is an upper bound, and can jump by several eV between members with the atom that was within reach and how well its hole heals. All the methods share those structures, so their agreement doesn't make such a jump a trend in etching. None has been checked against a measurement. RPBE and rev-vdW-DF2 are single points on the r²SCAN+rVV10 structures and lattice, and of those only rev-vdW-DF2 has dispersion. The cell keeps the untreated lattice, so a modified layer can be strained. Energies have no zero-point, thermal or spin–orbit terms, and none is a barrier."], "members": [{"member": "5.0 per nm², or 1/3 for each (1×1) cell of the unreconstructed face", "note": "Bonds cut: 11 Pt–I and 9 Pt–Pt. It had 1 of its 4 ligands, and took 3 from other atoms. Its own record lists a doubt.", "r²SCAN+rVV10": 9.12, "RPBE": 4.85, "rev-vdW-DF2": 7.96}, {"member": "7.5 per nm², or 1/2 for each (1×1) cell of the unreconstructed face", "note": "Bonds cut: 1 Pt–Pt and 4 Pt–I. It had 4 of its 4 ligands already. Its own record lists a doubt.", "r²SCAN+rVV10": 6.0, "RPBE": 2.51, "rev-vdW-DF2": 5.16}, {"member": "11.2 per nm², or 3/4 for each (1×1) cell of the unreconstructed face", "note": "Bonds cut: 3 Pt–I. It had 4 of its 4 ligands already. With the rest in its lowest known form it would be 2.40 eV in r²SCAN+rVV10. Its own record lists a doubt.", "r²SCAN+rVV10": 2.75, "RPBE": 0.49, "rev-vdW-DF2": 2.4}], "agreement": {"margin": 0.03, "all methods": {"on_each_member's_sign": {"agree": 3, "disagree": 0}, "on_each_pair's_order": {"agree": 3, "disagree": 0}}, "RPBE against r²SCAN+rVV10": {"on_each_member's_sign": {"agree": 3, "disagree": 0}, "on_each_pair's_order": {"agree": 3, "disagree": 0}, "mean_difference": -3.34, "mean_absolute_difference_as_percent_of_the_mean_size": 56.1, "mean_absolute_difference_in_changes_between_members_as_percent_of_their_mean_size": 31.6}, "rev-vdW-DF2 against r²SCAN+rVV10": {"on_each_member's_sign": {"agree": 3, "disagree": 0}, "on_each_pair's_order": {"agree": 3, "disagree": 0}, "mean_difference": -0.783, "mean_absolute_difference_as_percent_of_the_mean_size": 13.2, "mean_absolute_difference_in_changes_between_members_as_percent_of_their_mean_size": 12.7}}}]}